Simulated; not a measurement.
{"formula": "Mg2Ir3Zn", "space_group": "P6_3/mmc", "property": "relaxed structure and formation energy", "method": {"name": "r²SCAN", "program": "our DFT code", "known_error": "On alloys and other crystals with few anions or none in our tests, it missed measured formation enthalpies by 0.05 eV per atom and volumes by 1.5% on average. Its competing phases and elements may have used any of our builds. Put on one zero, their energies agreed within 0.13 meV per atom in nine of ten, but about one magnetic run in fifty ended in another state."}, "notes": ["A learned potential took the relaxation's first steps, and DFT finished it. No distortion of lower symmetry was looked for, except any that an order of spins or orbitals brings, so the crystal may be unstable against one.", "The values with spin–orbit coupling rest on a further run, with no atom moved and the spins started along c. All the others leave it out. In our tests on six compounds, our DFT code and VASP differed by 0.01 eV per atom on average in the coupling's effect on the formation energy.", "The hull is built from a list of measured and predicted phases of these elements, in the same method. Most of those were relaxed by a learned potential and then loosely by DFT, which in a few left the potential's cell as it was.", "In our tests the cohesive energies of 22 transition metals missed by 0.4 eV per atom on average, and a compound carries its elements' errors in proportion.", "The states at the Fermi level are averaged over about 0.1 eV.", "The formation energy is relative to hcp Mg, fcc Ir and hcp Zn.", "Our list of phases has no other structure of this formula, so none was compared."], "caution": "Some of these results are doubtful; see the notes after them.", "structure": {"cell": {"a": 5.274, "c": 7.966}, "sites": [["Mg", "4f", "1/3", "2/3", 0.0684], ["Ir", "6h", 0.8281, 0.6562, 0.25], ["Zn", "2a", 0, 0, 0]], "relaxed_in": "r²SCAN", "before_relaxation": {"source": "a calculated one from the Open Quantum Materials Database", "space_group": "P6_3/mmc", "cell": {"a": 5.315, "c": 8.009}, "sites": [["Mg", "4f", "1/3", "2/3", 0.0679], ["Ir", "6h", 0.8277, 0.6554, 0.25], ["Zn", "2a", 0, 0, 0]]}}, "values": {"formation_energy_eV_per_atom": -0.275, "energy_above_hull_meV_per_atom": 94, "cohesive_energy_eV_per_atom": 4.65, "band_gap_eV": 0.0, "states_at_fermi_level_per_eV_per_atom": 0.64, "unenhanced_sommerfeld_coefficient_mJ_per_K2_per_mol_of_atoms": 1.51, "density_g_per_cm3": 11.96, "volume_Å3_per_atom": 15.99, "magnetic_order": "antiferromagnetic", "kind_of_order_is_decided_in_this_method": false, "net_moment_μB_per_formula_unit": 0.0, "formation_energy_with_spin_orbit_eV_per_atom": -0.292, "band_gap_with_spin_orbit_eV": 0.0, "states_at_fermi_level_with_spin_orbit_per_eV_per_atom": 0.72, "dimensions_of_bonding": 3, "is_polar": false, "nearest_neighbours_Å": {"Ir–Zn": 2.54, "Mg–Mg": 2.89}, "neighbours": {"Mg": "4 Mg (1 at 2.89 and 3 at 3.23 Å), 9 Ir (3 at 2.93 and 6 at 3.01 Å) and 3 Zn at 3.09 Å", "Ir": "2 Zn at 2.54 Å, 4 Ir (2 at 2.55 and 2 at 2.72 Å) and 6 Mg (2 at 2.93 and 4 at 3.01 Å) [icosahedron]", "Zn": "6 Ir at 2.54 Å and 6 Mg at 3.09 Å [icosahedron]"}, "shortest_distances_of_other_pairs_Å": {"Zn–Zn": 3.98}, "lowest_mixture_of_other_formulas": [{"formula": "Mg2Ir3", "space_group": "C2/m", "share_of_atoms": 0.637, "formation_energy_eV_per_atom": -0.377, "structure_is_from": "the Materials Project"}, {"formula": "MgIrZn", "space_group": "Imma", "share_of_atoms": 0.235, "formation_energy_eV_per_atom": -0.384, "structure_is_by_analogy": true}, {"formula": "Ir4Zn9", "space_group": "I4/mmm", "share_of_atoms": 0.128, "formation_energy_eV_per_atom": -0.305, "structure_is_from": "our own calculations"}], "energy_above_that_mixture_meV_per_atom": 94}, "notes_on_the_results": {"notes": ["The magnetic order is undecided, since the lowest states are too close to rank with confidence. DFT often gives a metal weak moments that the real one lacks, so this one's may not be real.", "The moments vanish in a run with spin–orbit coupling, so the magnetic order that is given may exist only without it."]}, "run_times": {"relaxation_and_ground_state": ["The learned potential PET-MAD, first guess at the structure, which DFT may not use (12 atoms): 10 s on 4 vCPUs (Intel Xeon).", "Our DFT code, r²SCAN single point, 6 runs (12 atoms): from 10 s (75 k-points, spin-polarised) to 28 s (240 k-points, spin-polarised, light settings) on 4 vCPUs (Intel Xeon), summing to 1.8 min.", "Our DFT code, r²SCAN single point, 13 runs (spin-polarised): from 6 s (12 atoms, 245 k-points, light settings) to 56 s (24 atoms, 400 k-points) on 16 vCPUs, summing to 3.8 min.", "Our DFT code, r²SCAN relaxation (12 atoms, 245 k-points, spin-polarised, 5 steps): 7 s on 16 vCPUs (AMD EPYC).", "Our DFT code, r²SCAN single point with band energies (24 atoms, 400 k-points, bands at 122 k-points, spin-polarised): 43 s on 16 vCPUs (AMD EPYC).", "Our DFT code, r²SCAN single point with density of states (24 atoms, 72 k-points, 576-point k-mesh for the density of states, spin-polarised): 19 s on 16 vCPUs (AMD EPYC).", "Our DFT code, r²SCAN+SOC single point with density of states, 2 runs (24 atoms, 72 k-points, 576-point k-mesh for the density of states): 3.2 to 4.0 min each on 16 vCPUs (Intel Xeon).", "Our DFT code, r²SCAN+SOC single point with density of states (24 atoms, 72 k-points, 576-point k-mesh for the density of states): 24 min on 32 vCPUs (Intel Xeon).", "Together these used 16 vCPU-hours."]}}